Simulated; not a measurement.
{"material": "amorphous Zr₄₄Hf₂₅Ti₂₅Ta₆ oxide", "nominal_atomic_percent": {"Hf": 8.25, "O": 67.0, "Ta": 1.98, "Ti": 8.25, "Zr": 14.52}, "how_its_cells_were_made": "The learned potential PET-MAD-S 1.6 cooled 6 melts of about 98 atoms (starting temperature 4100 to 4500 K) at 91 to 290 K/ps, with its pressure corrected to DFT's, to 45% of their starting temperature, and then to 300 K in a few ps. VASP, in r²SCAN+rVV10 without spin, then relaxed each glass's atoms and volume at 0 K. Springs kept the hot anions from pairing. So fast a quench leaves more disorder than a real glass has, and the composition may really crystallise or unmix.", "cell": "Number 1 of 6. One cell's values scatter about the glass's.", "atoms_in_the_cell": {"Hf": 8, "O": 65, "Ta": 2, "Ti": 8, "Zr": 14}, "structure": {"method": "A learned potential's quench, last relaxed in r²SCAN+rVV10 by our DFT code.", "cubic_cell_side_angstrom": 10.626, "positions_angstrom": {"Hf": [[7.58, 2.63, 10.15], [10.13, 0.18, 8.34], [5.16, 6.34, 3.52], [5.26, 3.03, 7.61], [8.54, 2.59, 7.06], [2.52, 4.63, 4.71], [2.74, 1.94, 2.05], [7.67, 0.62, 2.07]], "O": [[0.87, 5.79, 4.38], [7.46, 7.25, 0.04], [0.95, 1.22, 9.29], [8.11, 0.41, 7.13], [5.31, 7.9, 7.45], [4.1, 2.49, 5.95], [10.46, 1.35, 6.7], [10.07, 6.48, 9.56], [4.3, 10.25, 5.01], [1.68, 3.46, 0.64], [6.63, 2.44, 6.23], [6.23, 1.44, 0.89], [3.25, 1.36, 0.2], [6.4, 3.96, 0.53], [9.42, 7.36, 1.73], [0.1, 6.6, 6.83], [8.8, 4.79, 2.48], [7.43, 3.85, 8.38], [3.17, 5.75, 3.02], [7.85, 10.1, 3.82], [10.12, 3.2, 3.42], [3.78, 9.31, 0.28], [6.33, 6.44, 5.43], [9.84, 4.23, 7.67], [6.09, 1.81, 9.03], [7.0, 2.12, 3.38], [3.65, 2.16, 8.51], [10.21, 9.37, 6.72], [8.68, 9.51, 9.21], [7.74, 8.7, 6.12], [2.7, 5.59, 6.56], [0.61, 8.97, 8.83], [7.99, 6.56, 7.8], [6.79, 9.43, 1.72], [8.37, 4.64, 5.35], [8.86, 4.4, 10.56], [5.4, 10.59, 7.37], [2.61, 7.77, 7.99], [0.69, 1.51, 1.78], [4.52, 4.96, 4.99], [5.24, 6.24, 1.28], [3.97, 7.54, 5.17], [4.55, 1.8, 3.11], [2.05, 9.11, 5.8], [3.13, 10.07, 8.62], [2.74, 6.86, 10.48], [6.33, 4.52, 3.05], [0.91, 8.96, 0.53], [1.15, 3.62, 6.01], [3.98, 3.65, 1.56], [7.04, 7.07, 2.88], [1.26, 8.27, 3.11], [2.08, 2.89, 3.76], [9.0, 1.81, 8.95], [1.75, 4.17, 8.79], [8.9, 2.05, 5.06], [8.78, 2.08, 1.15], [0.76, 5.5, 1.74], [5.96, 9.47, 9.71], [0.02, 0.13, 4.15], [5.0, 4.98, 7.89], [2.57, 10.6, 2.73], [9.34, 7.71, 4.22], [9.24, 9.89, 1.63], [4.54, 8.21, 2.72]], "Ta": [[4.67, 6.24, 6.55], [2.36, 8.59, 9.84]], "Ti": [[8.86, 5.29, 8.79], [1.07, 4.89, 7.32], [2.16, 2.46, 9.56], [0.19, 6.78, 3.12], [8.24, 3.62, 3.9], [5.66, 3.05, 2.04], [0.97, 8.18, 7.04], [8.23, 8.43, 2.77]], "Zr": [[0.59, 10.2, 2.2], [2.73, 5.3, 1.13], [0.41, 2.06, 4.82], [8.29, 6.73, 5.85], [9.02, 10.33, 5.44], [7.36, 5.62, 1.25], [6.98, 9.38, 7.91], [5.53, 8.24, 0.78], [10.3, 3.56, 1.44], [4.64, 0.45, 9.62], [9.59, 8.15, 10.41], [3.88, 9.27, 6.86], [5.3, 1.41, 4.95], [3.1, 8.98, 3.87]]}}, "density": {"method": "The volume that VASP's r²SCAN+rVV10 gave after the learned potential's quench.", "known_error": "It was 4% from the measured density (root mean square) in 45 oxide glasses and dense films.", "g_per_cm3": 6.21}, "thermal_conductivity": {"method": "Calculated by the harmonic theory of Allen and Feldman, in r²SCAN+rVV10 without spin, by our plane-wave PAW DFT code. That relaxed the cell's atoms again at its volume, to 0.003 eV/Å, and found its force constants by perturbation theory, at 500 eV and Γ. They were interpolated to 4×4×4 wavevectors, with the long-ranged forces of the Born charges. A mode's diffusivity sums its couplings to the others by the heat flux, and we gave that sum's delta function a Gaussian's standard deviation of 1.2 meV, which is four spacings of the lower half of the modes. The modes have Bose–Einstein statistics, and the structure is frozen at every temperature. Anharmonicity, the long free paths of sound waves, any electrons' heat and a film's interfaces are left out.", "known_error": "It usually reads low, and it failed its check on films. For about 55 bulk oxide glasses at room temperature, it gave a median 0.8 of the measured value, and 0.65 to 1.1 for eight in ten. About a quarter of those were measured as diffusivities, which we multiplied by our own heat capacities. For 19 oxide and nitride films the median was 0.8 too, but that range was 0.5 to 1.6, and it predicted the changes between one laboratory's films no better than assuming none. In–Zn and In–Ga–Zn oxides read 0.45 to 0.75, and no oxide of Hf or Zr could be checked. Other temperatures are nearly unchecked, and the cold values can be much lower still, as Si₃N₄'s was at 100 K.", "at_300_k_w_per_m_k": 0.93, "along_x_y_and_z_at_300_k_w_per_m_k": [0.937, 0.941, 0.911], "by_temperature_w_per_m_k": {"100 K": 0.431, "150 K": 0.62, "200 K": 0.759, "250 K": 0.859, "300 K": 0.93, "400 K": 1.02, "500 K": 1.07, "600 K": 1.1}}, "dielectric_response": {"method": "Perturbation theory in r²SCAN+rVV10 by our DFT code, on a shifted 2×2×2 mesh, with the ions' part from the harmonic modes at Γ. One soft mode can dominate that part in a cell.", "known_error": "These weren't themselves checked against measurements. In 356 oxide cells both constants were a median 2% above those of a method in VASP, whose static constant erred by about 25% against measured oxides. That one was 1.6 to 1.8 times too high for five of nine films with much La or Zr, and only 0.4 to 0.6 of the four highest measured constants, those of Nb₂O₅, SrTa₂O₆, LaLuO₃ and a bismuth borate.", "electronic_dielectric_constant": 4.7, "static_dielectric_constant": 22.2, "mean_born_charges_e": {"Hf": 5.08, "O": -2.53, "Ta": 6.05, "Ti": 4.82, "Zr": 5.23}}, "notes_on_the_results": {"remarks": ["1 of the 6 melts showed Bragg peaks at first, and ended amorphous only when cooled again, faster."]}, "run_times": ["r²SCAN+rVV10 relaxation, perturbation theory with a field and Allen–Feldman sums in our DFT code (97 atoms): 611 s on 16 vCPUs (AMD EPYC)."]}